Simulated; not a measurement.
{"formula": "Cs3MoF6", "space_group": "Fm-3m", "property": "orbital make-up of the electronic states", "method": {"name": "r²SCAN+U (U = 2.7 eV on Mo), with Löwdin's projections of the states", "program": "our DFT code", "known_error": "In our tests on eleven compounds of Cr to Ni, VASP's U, which acts on other orbitals than our DFT code's, gave the d states 1 to 9 points more of the valence edge, in one made the lowest empty state another band's, and moved the d states' centre up by up to 0.4 eV and the anion's p down by up to 0.6 in the five where those were compared, while another choice of orbitals often changes a share by 10 to 60% of itself."}, "notes": ["Our DFT code projects the states on free atoms' orbitals, made orthogonal by Löwdin's method, and our own script averages over energy, so counts and shares are approximate.", "A shell's centre is the mean energy of the middle 80% of its filled states, over all its element's atoms, and its marks are the means around their 10% and 90% points. Its count includes its share of the bonds, so a formally empty shell has one too.", "What a shell has below the lowest energy that is counted, as in the 2s bands of N, O and F, is left out, so its count can be short.", "Energies are from the valence-band top, and states are counted down to −12 eV, or −17 for Cs 5p. A shell may have gaps between its marks, so its centre is a mean and needn't be a level. Weight in a distant band can pull a mark far out, and the centre too.", "The U lowers the filled states of the shell that it acts on and raises the empty ones, so these figures depend on its size.", "The shares of the highest filled and the lowest empty state are means over any states that are degenerate with them. Those within 0.3 eV can differ, since a flatter band nearby can outweigh that state.", "The empty d shell of Cs isn't projected on, so the other atoms' shares take in part of that weight.", "These states are calculated without spin–orbit coupling, which would split Cs 5p.", "The remaining notes are on the crystal's structure and ground state.", "The gap in r²SCAN+U may be too narrow, but a U on Mo or W can also open a gap in a crystal that is really a metal.", "r²SCAN+U can choose the wrong magnetic order, or give one to a crystal that really has none."], "caution": "Some of these results are doubtful; see the notes after them.", "values": {"filled_shells": {"Cs 5p": {"electrons_per_atom": 6.0, "centre_eV": -8.0, "lower_mark_eV": -8.4, "upper_mark_eV": -6.5}, "Mo 4d": {"electrons_per_atom": 3.9, "centre_eV": -2.36, "lower_mark_eV": -5.4, "upper_mark_eV": 0.0}, "F 2p": {"electrons_per_atom": 5.7, "centre_eV": -4.07, "lower_mark_eV": -5.4, "upper_mark_eV": -3.4}}, "shares_within_0.3_eV_of_the_valence_band_top_percent": {"Mo 4d": 68, "F 2p": 29, "the rest": 3}, "shares_within_0.3_eV_of_the_conduction_band_bottom_percent": {"F 2p": 1, "the rest": 99}, "shares_of_the_highest_filled_state_percent": {"Mo 4d": 68, "F 2p": 30, "the rest": 2}, "shares_of_the_lowest_empty_state_percent": {"the rest": 100}, "other_spins_edge_below_the_valence_band_top_eV": 3.29, "other_spins_edge_above_the_conduction_band_bottom_eV": 0.13, "top_and_bottom_have_opposite_spins": false}, "structure": {"cell": {"a": 9.687}, "sites": [["Cs", "4a", 0, 0, 0], ["Cs", "8c", 0.25, 0.25, 0.25], ["Mo", "4b", 0.5, 0.5, 0.5], ["F", "24e", 0.2871, 0, 0]], "relaxed_in": "r²SCAN+U (U = 2.7 eV on Mo)", "starting_structure": "a calculated one from the Open Quantum Materials Database"}, "ground_state": {"method": "r²SCAN+U", "program": "our DFT code", "energy_above_hull_meV_per_atom": 0, "magnetic_order": "ferromagnetic", "kind_of_order_is_decided_in_this_method": false}, "notes_on_the_results": {"notes": ["The highest energy at which Cs 5p holds most of the states is −7.38 eV, and the next band begins 1.85 eV above that.", "The rest of the states lies in shells that aren't named, such as most elements' outer s, or in no orbital, as between the atoms. At the conduction-band bottom it is so large that the named shells are a poor description. Most metals' empty p shells aren't projected on, so their neighbours' counts and shares take in part of that weight.", "The remaining notes are on the crystal's structure and ground state.", "The magnetic order is undecided, since the lowest states are too close to rank with confidence.", "The gap depends on the order: in r²SCAN+U and on the same k-points, another state, with opposed spins and no net moment, has a gap that is 0.07 eV wider."]}, "run_times": {"this_property": ["Our DFT code, r²SCAN+U single point with density of states (10 atoms, 5×5×5 k-mesh, 10×10×10 k-mesh for the density of states, spin-polarised): 23 s on 16 vCPUs (Intel Xeon)."]}}